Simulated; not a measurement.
{"formula": "C9H9Cl3", "space_group": "P-1", "property": "relaxed structure and formation energy", "method": {"name": "r²SCAN+rVV10", "program": "dft", "known_error": "On molecular and organic crystals with hydrogen in our tests, none with a Hubbard U, it put 14 formation energies 0.1 eV per atom below their measured enthalpies, and made volumes 5% too small, on average. Its competing phases and elements may have used any of our builds. Put on one zero, their energies agreed within 0.13 meV per atom in nine of ten, but about one magnetic run in fifty ended in another state."}, "notes": ["The hull is built from a list of measured and predicted phases of these elements, in the same method. Most of those were relaxed by a learned potential and then loosely by DFT, which in a few left the potential's cell as it was.", "The formation energy leaves out zero-point energy, which matters with so much hydrogen.", "The cohesive energy is relative to free atoms, and not to free molecules.", "An organic compound can lie far above the hull and still keep, since its bonds change only over high barriers.", "The groups are judged by their atoms' distances, and leave out bonds to metals.", "A label such as C1 counts that element's sites, in the structure's order.", "The formation energy is relative to graphite, H₂ molecules and Cl₂ molecules.", "Our list of phases has no other structure of this formula, so none was compared.", "In a crystal of molecules, the gap in r²SCAN+rVV10 was typically 35 to 45% narrower than by G₀W₀ in our tests."], "structure": {"cell": {"a": 7.296, "b": 8.668, "c": 8.713, "alpha": 120.04, "beta": 107.97, "gamma": 92.19}, "sites": [["C", "2i", 0.2176, 0.2118, 0.1092], ["C", "2i", 0.2356, 0.3334, 0.312], ["C", "2i", 0.2423, 0.5205, 0.3913], ["C", "2i", 0.2461, 0.2712, 0.4337], ["C", "2i", 0.2561, 0.3813, 0.622], ["C", "2i", 0.2582, 0.6423, 0.5791], ["C", "2i", 0.2606, 0.3016, 0.7402], ["C", "2i", 0.2617, 0.5656, 0.6879], ["C", "2i", 0.2721, 0.8429, 0.6635], ["H", "2i", 0.0922, 0.226, 0.0133], ["H", "2i", 0.1257, 0.1952, 0.6733], ["H", "2i", 0.1468, 0.8823, 0.7059], ["H", "2i", 0.1974, 0.0688, 0.0651], ["H", "2i", 0.2758, 0.8815, 0.5635], ["H", "2i", 0.2732, 0.4053, 0.8839], ["H", "2i", 0.3494, 0.2504, 0.0901], ["H", "2i", 0.3853, 0.2366, 0.7504], ["H", "2i", 0.406, 0.9228, 0.7933], ["Cl", "2i", 0.2286, 0.6017, 0.2422], ["Cl", "2i", 0.246, 0.0414, 0.3502], ["Cl", "2i", 0.2748, 0.7138, 0.921]], "relaxed_in": "r²SCAN+rVV10", "before_relaxation": {"source": "a measured one from the Crystallography Open Database", "space_group": "P-1", "cell": {"a": 7.503, "b": 8.768, "c": 8.786, "alpha": 119.73, "beta": 106.22, "gamma": 95.51}, "sites": [["C", "2i", 0.225, 0.2224, 0.1232], ["C", "2i", 0.2385, 0.3467, 0.3241], ["C", "2i", 0.2438, 0.5301, 0.4], ["C", "2i", 0.2451, 0.2856, 0.4446], ["C", "2i", 0.2552, 0.3954, 0.6308], ["C", "2i", 0.2563, 0.6513, 0.5842], ["C", "2i", 0.2602, 0.3201, 0.7524], ["C", "2i", 0.2606, 0.577, 0.6937], ["C", "2i", 0.2655, 0.849, 0.6619], ["H", "2i", 0.0982, 0.1971, 0.0366], ["H", "2i", 0.1465, 0.2199, 0.6919], ["H", "2i", 0.1592, 0.8753, 0.7016], ["H", "2i", 0.2483, 0.1098, 0.1047], ["H", "2i", 0.258, 0.8735, 0.5655], ["H", "2i", 0.2642, 0.4144, 0.8735], ["H", "2i", 0.3199, 0.2813, 0.1008], ["H", "2i", 0.3731, 0.2779, 0.7693], ["H", "2i", 0.3852, 0.9248, 0.7682], ["Cl", "2i", 0.2331, 0.6115, 0.253], ["Cl", "2i", 0.2395, 0.0573, 0.3605], ["Cl", "2i", 0.2754, 0.7238, 0.9258]]}}, "values": {"formation_energy_eV_per_atom": -0.154, "energy_above_hull_meV_per_atom": 119, "cohesive_energy_eV_per_atom": 4.65, "band_gap_eV": 4.13, "gap_is_direct": false, "least_direct_gap_eV": 4.21, "density_g_per_cm3": 1.68, "volume_Å3_per_atom": 10.5, "magnetic_order": "none", "covalent_groups_of_non_metals_per_formula_unit": {"C9H9Cl3": 1}, "dimensions_of_bonding": 0, "is_polar": false, "nearest_neighbours_Å": {"C–H": 1.09, "C–C": 1.39, "C–Cl": 1.74}, "neighbours": {"C1, C7 and C9": "3 H at 1.09 Å and 1 C at 1.49 Å", "C2, C5 and C6": "3 C at 1.39 to 1.49 Å", "C3, C4 and C8": "2 C at 1.39 to 1.40 Å (124° apart) and 1 Cl at 1.74 Å", "H1, H2, H3, H4, H5, H6, H7, H8 and H9": "1 C at 1.09 Å", "Cl1, Cl2 and Cl3": "1 C at 1.74 Å"}, "lowest_mixture_of_other_formulas": [{"formula": "CH4", "space_group": "I-43m", "share_of_atoms": 0.357, "formation_energy_eV_per_atom": -0.258, "structure_is_from": "the Materials Project"}, {"formula": "C", "share_of_atoms": 0.357}, {"formula": "HCl", "space_group": "Cmc2_1", "share_of_atoms": 0.286, "formation_energy_eV_per_atom": -0.632, "structure_is_from": "the Materials Project"}], "energy_above_that_mixture_meV_per_atom": 119}, "measured": ["Measured at 118 K: a = 7.503 Å, b = 8.768 Å, c = 8.786 Å, α = 119.73°, β = 106.22° and γ = 95.51° (Chem.Commun., 2015; COD 7117264). The relaxed volume is 4.6% smaller. In the measured cell, the relaxed fractional coordinates put every atom but H within 0.15 Å of its measured place, and every H within 0.42 Å. A measured place of H is often rough, above all where it was found with X-rays, which hardly see H and put it too near the atom that it is bonded to.", "Measured: volume 11.17 Å³/atom (190 K, diffraction).", "Measured: volume 11.26 Å³/atom (226 K, diffraction).", "Measured: volume 11.35 Å³/atom (262 K, diffraction)."], "notes_on_the_results": {"notes": ["DFT reaches this structure both by itself and after a learned potential has taken the relaxation's first steps. No distortion of lower symmetry was looked for, except any that an order of spins or orbitals brings, so the crystal may be unstable against one.", "The strongest bonds, judged by their lengths, form separate C₉H₉Cl₃ groups, and the shortest contact between those is H–H at 2.59 Å. Between atoms other than H it is Cl–Cl at 3.42 Å.", "No moments survive from a start with parallel spins.", "The band gap is indirect, from a point near k = (0.48, 0.03, −0.22) to Γ. The least direct gap lies at a point near k = (0.48, −0.53, 0.28). Here k is in the reciprocal axes of the conventional cell."]}, "run_times": {"relaxation_and_ground_state": ["The learned potential PET-MAD, first guess at the structure, which DFT may not use (42 atoms): 32 s on 4 vCPUs (AMD EPYC).", "r²SCAN+rVV10 single point, 2 runs (42 atoms, 3×3×3 k-mesh, spin-polarised): 11 to 12 s each on 16 vCPUs (AMD EPYC).", "r²SCAN+rVV10 relaxation, 4 runs (42 atoms): from 14 s (24 k-points, 2 steps) to 27 s (3×3×3 k-mesh, 13 steps) on 16 vCPUs (AMD EPYC), summing to 80 s.", "r²SCAN+rVV10 single point with band energies, 4 runs (42 atoms, 24 k-points): from 9 s (bands at 15 k-points) to 24 s (bands at 68 k-points) on 16 vCPUs (AMD EPYC), summing to 68 s.", "Together these used 48 vCPU-minutes."]}}